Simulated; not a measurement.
{"formula": "PdGeO4", "space_group": "C2/m", "property": "point defect", "of": {"defect": "O vacancy", "site": ["O", "4i", 0.1097, 0, 0.3792]}, "method": {"name": "DD-RSH-CAM supercell at one k-point, with the atoms held where r²SCAN+rVV10 left them after a search in PBEsol, and corrected for its size", "program": "VASP 6.6.1, with our DFT code for the band gap and the permittivities, and pydefect 0.10.1 for the correction", "known_error": "Seven anion vacancies' levels were 0.2 eV from measured ones on average."}, "notes": ["Charges from +2 to 0 were calculated, in a supercell of 72 atoms whose images lie 9.9 Å apart. There, at one mean-value k-point, away from Γ, VASP relaxed seven defect structures with PBEsol, and then, with r²SCAN+rVV10, the best at each charge that the defect held. A relaxation stops, often at its first step in the second functional, once it is predicted to gain under 4 meV more in the first or 8 meV in the second, and that gain is counted. One that runs out of steps may have up to 50 meV left. The size correction (after Kumagai and Oba) uses a static permittivity of 3.7 to 14.9 by axis. Of two sites it is on the one that is lowest at a charge of +2, by 0.23 eV in PBEsol. Its other charges were started only there, and on another site its levels may differ.", "VASP then ran DD-RSH-CAM on three of the defect's structures and on the perfect cell, with the atoms held. Those are the states that were stable in r²SCAN or might become so, and the hybrid hasn't tested any other charge. The valence-band top is the perfect cell's highest level, moved by r²SCAN's step from its k-point to the true top, and the gap of 4.1 eV is DD-RSH-CAM's by our DFT code. DD-RSH-CAM's share of exact exchange falls from 100% at short range to 17% at long range, which is the inverse of the crystal's electronic permittivity, and is half way between at 0.3 Å. Where a band edge is made of d levels whose shell isn't full, DD-RSH-CAM's gap can be far too wide: by 1 to 3 eV in the monoxides from MnO to NiO (Liu et al., 2020, J. Phys.: Condens. Matter 32, 015502). In our tests it is 0.7 eV too wide in TiO₂, whose shell is empty, and in LiCoO₂, whose cobalt has no moment, it is 6.5 eV where HSE06 gives 4.2.", "The remaining notes are on the crystal's structure and ground state.", "In our tests on compounds of Rh, Ir, Pd, Pt or Au with oxygen or a halogen, the gap in r²SCAN+rVV10 was typically 30 to 50% narrower than HSE06's, which may itself be too wide."], "caution": "Some of these results are doubtful; see the notes after them.", "values": {"host_band_gap_eV": 4.08, "stable_charges": [2, 1, 0], "further_charges_may_be_stable": true, "transition_levels": [{"charges": "+2/+1", "above_valence_band_eV": 0.53, "below_conduction_band_eV": 3.55}, {"charges": "+1/0", "above_valence_band_eV": 2.45, "below_conduction_band_eV": 1.63}]}, "structure": {"cell": {"a": 8.943, "b": 2.937, "c": 5.132, "beta": 101}, "sites": [["Pd", "2a", 0, 0, 0], ["Ge", "2d", 0, 0.5, 0.5], ["O", "4i", 0.1097, 0, 0.3792], ["O", "4i", 0.3891, 0, 0.1441]], "relaxed_in": "r²SCAN+rVV10", "starting_structure": "a calculated one from the Alexandria database"}, "ground_state": {"method": "r²SCAN+rVV10", "program": "our DFT code", "energy_above_hull_meV_per_atom": 95, "magnetic_order": "none"}, "notes_on_the_results": {"notes": ["As the Fermi level rises through the gap, the defect's charge goes from +2 to +1, then 0. (+2/+1) lies 0.53 eV above the valence-band top and 3.55 eV below the conduction-band bottom. (+1/0) lies 2.45 eV above the valence-band top and 1.63 eV below the conduction-band bottom. No negative state was found to be stable in the gap.", "Counting from the valence-band top, the study from r²SCAN+rVV10's energies, in HSE06's gap of 3.1 eV, has (+2/+1) at 0.59 eV; (+1/0) at 1.92 eV. That puts (+2/+1) 2.52 eV and (+1/0) 1.19 eV below HSE06's conduction-band bottom.", "At a charge of +2, its 2 nearest Ge (at first 1.93 Å away) move about 0.25 Å outwards, and its nearest Pd (at first 2.01 Å away) moves by under 0.05 Å on average. At a charge of +1, with one unpaired electron and 83% of the atoms' spin on one Pd and one O, its 2 nearest Ge (at first 1.93 Å away) move about 0.25 Å outwards, and its nearest Pd (at first 2.01 Å away) moves about 0.05 Å inwards. At a charge of 0, its 2 nearest Ge (at first 1.93 Å away) move about 0.2 Å outwards, and its nearest Pd (at first 2.01 Å away) moves about 0.2 Å inwards.", "At a charge of +2, DD-RSH-CAM leaves a force of 1.2 eV/Å, net of any in the perfect cell, on an atom, so that state might gain up to some tenths of an eV by relaxing.", "No run was made at a negative charge, since the search stops where PBEsol shows no level of the defect's own for more electrons, so such a state isn't ruled out."]}, "run_times": {"this_property": ["Our DFT code, r²SCAN DFPT permittivity and Born charges with their ground state (6 atoms, 240 k-points, further k-points of its own for the field's response): 8 s on 16 vCPUs (AMD EPYC).", "Our DFT code, RPA@r²SCAN dielectric matrix at one q-point with its ground state (6 atoms, 9 k-points, 594 empty bands, 150 eV screening cutoff): 10 s on 4 vCPUs (Intel Xeon).", "Our DFT code, DD-RSH-CAM single point (6 atoms, 128 k-points): 29 s on 16 vCPUs (Intel Xeon).", "Our DFT code, DD-RSH-CAM's screened stand-in single point with band energies (6 atoms, 128 k-points, bands at 4 k-points): 29 s on 16 vCPUs (AMD EPYC).", "Our DFT code, r²SCAN single point, 2 runs (6 atoms): 5 s (128 k-points) and 9 s (648 k-points) on 4 vCPUs (AMD EPYC).", "Our DFT code, r²SCAN single point with band energies, 3 runs (6 atoms, 128 k-points): from 6 s (bands at 45 k-points) to 8 s (bands at 235 k-points) on 4 vCPUs (AMD EPYC), summing to 20 s.", "Our DFT code, HSE06 single point with band energies (6 atoms, 128 k-points, bands at 4 k-points): 43 s on 16 vCPUs (AMD EPYC).", "Our DFT code, r²SCAN single point with band energies (6 atoms, 288 k-points, bands at 4 k-points): 7 s on 4 vCPUs (AMD EPYC).", "Our DFT code, r²SCAN DFPT Γ-point phonons, permittivity and Born charges with their ground state (6 atoms, 240 k-points, further k-points of its own for the field's response): 17 s on 16 vCPUs (AMD EPYC).", "pydefect, finite-size charge corrections, 9 runs: 2 to 3 s each on 4 vCPUs, summing to 22 s.", "Its runs, timed or not, include those on the perfect crystal, and the semilocal search for the defect's structures."]}}